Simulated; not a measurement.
{"formula": "K2BaSrCl6", "space_group": "P2_1/c", "property": "Bader charges", "method": {"name": "r²SCAN+rVV10, with Bader's analysis of the density", "program": "our DFT code", "known_error": "In our tests on over 100 crystals, our DFT code's and VASP's mean charges of an element differed by 0.01 e in the median, and by about 0.3 e at most, in perchlorates, where our DFT code's match a calculation with all the electrons."}, "notes": ["A Bader charge is not an oxidation state: in a salt it's usually smaller, and in an alloy it also counts how the atoms share the space.", "Our own script averages the atoms' charges, and gives any maximum of the density on a bond between two like atoms of a non-metal or metalloid to those atoms.", "The remaining notes are on the crystal's structure and ground state.", "The gap of a halide in r²SCAN+rVV10 is typically 25 to 35% too narrow, by our tests."], "structure": {"cell": {"a": 7.462, "b": 8.049, "c": 13.12, "beta": 124.28}, "sites": [["K", "4e", 0.2822, 0.0818, 0.7507], ["Ba", "2a", 0, 0, 0], ["Sr", "2d", 0.5, 0, 0.5], ["Cl", "4e", 0.1126, 0.0664, 0.2588], ["Cl", "4e", 0.2656, 0.6854, 0.0737], ["Cl", "4e", 0.4017, 0.1991, 0.077]], "relaxed_in": "r²SCAN+rVV10", "starting_structure": "a calculated one from the Alexandria database"}, "values": {"mean_charges_e": {"K": 0.87, "Ba": 1.61, "Sr": 1.62, "Cl": -0.83}, "mean_basin_volumes_Å3": {"K": 22.4, "Ba": 27.3, "Sr": 18.6, "Cl": 39.0}}, "ground_state": {"method": "r²SCAN+rVV10", "program": "our DFT code", "energy_above_hull_meV_per_atom": 68, "magnetic_order": "none"}, "run_times": {"this_property": ["Our DFT code, r²SCAN+rVV10 single point with Bader charges (20 atoms, 72 k-points): 23 s on 16 vCPUs (Intel Xeon)."]}}